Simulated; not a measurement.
{"formula": "Cs3Ag2PdF9", "space_group": "P-3m1", "property": "electric field gradients and quadrupole couplings", "method": {"name": "r²SCAN", "program": "dft", "known_error": "In our tests on 74 crystals, 83 quadrupole couplings of various elements lay typically 10% from the measured ones, and within 25% four times in five, though small ones can be far off."}, "notes": ["The gradients are for atoms at rest. Vzz is the tensor's principal value of largest size. A coupling is the size of eQVzz/h, for the isotope's tabulated quadrupole moment Q (Stone, IAEA, INDC(NDS)-0833, 2021). A site's number counts its element's sites in the structure's order.", "The remaining notes are on the crystal's structure and ground state.", "r²SCAN puts Cu's and Ag's filled d levels too high, so such a compound's gap is typically 1 to 2 eV too narrow, and can close."], "values": {"sites": {"Cs1": {"Vzz_1e21_V_per_m2": 3.67, "asymmetry": 0.0, "Vzz_axis": "along c", "isotope": "133Cs", "quadrupole_coupling_size_MHz": 0.304, "highest_NQR_line_MHz": 0.065}, "Cs2": {"Vzz_1e21_V_per_m2": -2.33, "asymmetry": 0.0, "Vzz_axis": "along c", "isotope": "133Cs", "quadrupole_coupling_size_MHz": 0.193, "highest_NQR_line_MHz": 0.041}, "Ag": {"Vzz_1e21_V_per_m2": 0.57, "asymmetry": 0.0}, "Pd": {"Vzz_1e21_V_per_m2": null}, "F1": {"Vzz_1e21_V_per_m2": 10.3, "asymmetry": 0.02}, "F2": {"Vzz_1e21_V_per_m2": 20.0, "asymmetry": 0.0}}}, "structure": {"cell": {"a": 6.274, "c": 7.679}, "sites": [["Cs", "1a", 0, 0, 0], ["Cs", "2d", "1/3", "2/3", 0.3134], ["Ag", "2d", "1/3", "2/3", 0.822], ["Pd", "1b", 0, 0, 0.5], ["F", "3e", 0.5, 0, 0], ["F", "6i", 0.1523, 0.8477, 0.6478]], "relaxed_in": "r²SCAN", "starting_structure": "a calculated one from the Alexandria database"}, "ground_state": {"method": "r²SCAN", "program": "dft", "energy_above_hull_meV_per_atom": 0, "magnetic_order": "none"}, "notes_on_the_results": {"notes": ["In 10²¹ V/m², Vzz comes out as −0.44 (asymmetry 0.00) at Pd. That isn't given as a value, since it's what is left of large parts that cancel, on which our codes have disagreed."]}, "run_times": {"this_property": ["r²SCAN single point with electric field gradients (15 atoms, 144 k-points): 20 s on 4 vCPUs (Intel Xeon)."]}}